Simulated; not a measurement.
{"formula": "Rb6O2Se", "space_group": "C2/m", "property": "band gap", "method": {"name": "HSE06, without phonons or spin–orbit coupling, but for the values that name the coupling", "program": "dft", "known_error": "In our tests on 150 semiconductors to which it gave 1 to 4 eV, HSE06 missed the measured gap by 0.3 eV on average, and was up to about 1 eV too narrow in ionic ones."}, "notes": ["Coordinates of k are in the reciprocal axes of the conventional cell."], "structure": {"cell": {"a": 13.923, "b": 5.456, "c": 10.14, "beta": 120.39}, "sites": [["Rb", "4i", 0.0164, 0, 0.6747], ["Rb", "4i", 0.2622, 0, 0.3987], ["Rb", "4i", 0.3319, 0, 0.8893], ["O", "4i", 0.1766, 0, 0.5966], ["Se", "2a", 0, 0, 0]], "relaxed_in": "r²SCAN+rVV10", "starting_structure": "a calculated one from the Alexandria database"}, "values": {"band_gap_eV": 1.44, "gap_type": "indirect", "valence_top_at": "zone-boundary point k = (1, 0, 0)", "conduction_bottom_at": "Γ", "least_direct_gap_eV": 1.48, "least_direct_gap_at": "Γ", "band_gap_with_spin_orbit_eV": 1.44}, "ground_state": {"method": "r²SCAN+rVV10", "program": "dft", "energy_above_hull_meV_per_atom": 74, "band_gap_eV": 0.58, "magnetic_order": "none"}, "notes_on_the_results": {"notes": ["Spin–orbit coupling doesn't change the gap in r²SCAN on this structure, and so is taken not to change HSE06's."]}, "run_times": {"this_property": ["HSE06 single point with band energies (9 atoms, 60 k-points, bands at 4 k-points): 10 s on 16 vCPUs (AMD EPYC).", "r²SCAN single point, 2 runs (9 atoms): 13 s (30 k-points) and 22 s (108 k-points) on 4 vCPUs (Intel Xeon).", "r²SCAN single point with band energies (9 atoms, 72 k-points, bands at 113 k-points): 11 s on 16 vCPUs (Intel Xeon).", "r²SCAN single point with band energies (9 atoms, 72 k-points, bands at 10 k-points): 21 s on 4 vCPUs (Intel Xeon).", "r²SCAN+SOC single point with band energies (9 atoms, 48 k-points, with a search for the band edges over many further k-points): 20 s on 16 vCPUs (Intel Xeon).", "Together these used 15 vCPU-minutes.", "Of these, the runs added for a study of the band edges with spin–orbit coupling (methods run: r²SCAN, r²SCAN+SOC) used 12 vCPU-minutes.", "A calculation may also rest on runs that weren't added for it."]}}